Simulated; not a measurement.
{"title": "CH₃F breaking its C–F bond, on bare tetragonal SrTiO₃(001), SrO-ended", "sort": "an etchant's dissociation", "process": "chemical etching, by neutral molecules or atoms in a vacuum, with no ions, light or solvent", "equation": "the surface + CH₃F(g) → CH₃ (on 1 O and 1 Sr) + F (on 1 Sr)", "notation": "A star marks an atom that is bound to the rest of the solid, a dot a dangling bond, and (g) one molecule or atom in the gas.", "surface": "bare tetragonal SrTiO₃(001), SrO-ended.", "molecules": ["CH₃F, fluoromethane"], "series": [{"series": "A molecule breaks one of its bonds on a bare surface (the surface: bare tetragonal SrTiO₃(001), SrO-ended)", "what_changes": "the etchant", "here": "CH₃F"}, {"series": "A molecule breaks one of its bonds on a bare surface (the etchant: CH₃F)", "what_changes": "the surface and its site", "here": "bare tetragonal SrTiO₃(001), SrO-ended"}], "method": {"slab": "The slab was cut from the bulk crystal, with 5 planes, of which the lowest 2 are held. Its back is bare and relaxed. For this record DFT relaxed all but the 40 held atoms of the slab's 96 (Sr₂₄Ti₁₆O₅₆), in a periodic cell of 11.00 by 11.00 Å at 90° (1.21 nm²) that is 25 Å high.", "dft": "Plane-wave PAW DFT, with a cutoff of 570 eV (around which the plane waves fade out), a 2×2 mesh of k-points shifted from Γ by 0.5 and 0.5 of a step, Gaussian smearing of 0.01 eV and a dipole correction. Each gas is one molecule in a box, at the same cutoff. Structures were converged on r²SCAN+rVV10's own forces, to 0.03 eV/Å unless a doubt says otherwise, by our optimiser, in which a learned potential only chooses the next point. Each energy is then a single point with a search for lower electronic states, magnetic ones included. The values in HSE06-D3(BJ), rev-vdW-DF2, RPBE and ωB97M-V are such single points on r²SCAN+rVV10's structures, and not those methods' own minima or saddles. RPBE has no dispersion term, so can put a state that dispersion binds, as it does a large adsorbed molecule, far too high.", "search": "Paths were searched with the potential PET-MAD (PET-MAD-S 1.6, learned from r²SCAN without spin), with D3(BJ) added. From 1 choice of reacting atoms it relaxed 106 poses with the bonds half made, tried to climb from 12 of them to saddles, and drove the bonds from 10 other starts, and found 9 paths, repeats included. 3 of the lowest paths were then tried in DFT. Each saddle has a negative curvature in DFT, and was followed down on both sides. A lower path, or another reaction altogether, may exist. Any barrier between the gas and the path's start wasn't searched for in DFT. Beside those counts, a second search from 31 new starts, with another learned potential, offered DFT no further path. The lowest product was sought from poses of the whole gas, and then by 626 relaxations in another learned potential, with the fragments set down at random sites or as in like cases' products. DFT relaxed 5 of the forms that those searches gave. The times that are listed leave out those searches' runs on the potentials. ", "zero_point_terms": "They are harmonic, from the vibrations of 11 atoms at and around the reacting bonds, with all the others held.", "warnings": "The optimiser's points go through the program's interface for dynamics, which can warn of a trajectory's energy whenever the search jumps to an unrelated structure. A real change of electronic state at a given structure shows against its single point, and is then listed as a doubt."}, "known_errors": ["This sort of step hasn't been checked against measurements. Where 17 saddles from the same search were set against experiments, mostly for small molecules on silicon and metals, r²SCAN+rVV10's energy from the gas was off by 0.38 eV on average (70% of their mean size), and too low in 16.", "In a random 44 steps with a whole barrier, a harder search from another seed moved that by a mean 0.04 eV (3%), and lowered no highest saddle by over 0.05 eV, but in two it found only a barrier 0.3 or 0.5 eV (5 or 48%) higher. Of eight with a partial or stray path, it lowered one by 1.05 eV (75% of those barriers' mean). Of 11 with no barrier, it gave a saddle in one. ", "Energies are electronic ones, extrapolated to no smearing, with no zero-point, thermal or entropy terms and no spin–orbit coupling. They hold for this slab and coverage, and the slab's size wasn't varied for this case.", "The usual search tries only some starts, at nearby pairs of sites, so for a dissociation it can miss a much easier route, such as an attack from another side or by a farther atom."], "doubts": ["This slab is the plain cut of the crystal's low-temperature form, and leaves out any reconstruction of the real face."], "reacting_bonds": {"mechanism_searched": "One C–F bond parts. The halves were drawn towards open atoms of the surface, but are free to end anywhere, or to part further.", "site_and_mechanism": "with F drawn to Sr and C to O", "bonds_to_break": ["F101–C97"], "pairs_that_the_search_drew_together": ["Sr81–F101", "O89–C97"]}, "outcome": "One saddle was found on the path. The lowest product found with no other bond of the gas parted is CH₃ (on 1 O) + F (on 2 Sr). At the saddle O89–C97 is 2.01 Å and the angle O89–C97–F101 is 162°, so O89 attacks from behind the bond. ", "values": [{"quantity": "barrier", "definition": "The energy of the saddle less that of the path's start.", "eV": {"r²SCAN+rVV10": 1.41, "HSE06-D3(BJ)": 1.55, "rev-vdW-DF2": 1.34, "RPBE": 1.52, "ωB97M-V": 1.67}, "agreement": "The slab's 4 methods with dispersion span 0.33 eV, or 23% of r²SCAN+rVV10's value.", "zero_point_term_to_add_eV": {"r²SCAN+rVV10": -0.01}}, {"quantity": "saddle's energy from the gas", "definition": "The energy of the saddle less that of the reactants apart. It's negative where the saddle lies below the gas's level.", "eV": {"r²SCAN+rVV10": 0.96, "HSE06-D3(BJ)": 1.1, "rev-vdW-DF2": 0.97, "RPBE": 1.49, "ωB97M-V": 1.24}, "agreement": "The slab's 4 methods with dispersion agree on the sign, and span 0.28 eV, or 29% of r²SCAN+rVV10's value. RPBE, without dispersion, has the same sign as r²SCAN+rVV10.", "zero_point_term_to_add_eV": {"r²SCAN+rVV10": 0.03}}, {"quantity": "reverse barrier", "definition": "The energy of the saddle less that of the path's end.", "eV": {"r²SCAN+rVV10": 2.39, "HSE06-D3(BJ)": 2.63, "rev-vdW-DF2": 2.3, "RPBE": 2.56, "ωB97M-V": 2.67}, "agreement": "The slab's 4 methods with dispersion span 0.37 eV, or 15% of r²SCAN+rVV10's value.", "zero_point_term_to_add_eV": {"r²SCAN+rVV10": 0.02}}, {"quantity": "adsorption energy", "definition": "The energy of the path's start less that of the reactants apart. It's negative where the gas binds, before it reacts. Only places near the reacting sites were searched.", "eV": {"r²SCAN+rVV10": -0.45, "HSE06-D3(BJ)": -0.45, "rev-vdW-DF2": -0.38, "RPBE": -0.03, "ωB97M-V": -0.43}, "agreement": "The slab's 4 methods with dispersion agree on the sign, and span 0.07 eV, or 16% of r²SCAN+rVV10's value.", "zero_point_term_to_add_eV": {"r²SCAN+rVV10": 0.04}}, {"quantity": "reaction energy", "definition": "The energy of the path's end less that of the reactants apart. It's negative where the step releases energy. The product is the minimum in which this path ends, and may not be the lowest.", "eV": {"r²SCAN+rVV10": -1.43, "HSE06-D3(BJ)": -1.52, "rev-vdW-DF2": -1.33, "RPBE": -1.07, "ωB97M-V": -1.43}, "agreement": "The slab's 4 methods with dispersion agree on the sign, and span 0.19 eV, or 13% of r²SCAN+rVV10's value. RPBE, without dispersion, has the same sign as r²SCAN+rVV10.", "zero_point_term_to_add_eV": {"r²SCAN+rVV10": 0.01}}, {"quantity": "reaction energy to the lowest product found", "definition": "The energy of the same bond's splitting, to the lowest product found, which DFT reached by another path. No path to that product is given. This case's series take this value. Its route or site: with F drawn to Sr and C to O. In it Sr81 is bonded to F101, O69, O66, O91, O74, O77, O94 and O93; O89 is bonded to C97, Sr83 and Sr86; C97 is bonded to H100, H99, H98, O89, Sr86 and Sr83; F101 is bonded to Sr85 and Sr81. The lowest product also has Ti57–O89 parted, which its energy includes.", "eV": {"r²SCAN+rVV10": -1.71, "HSE06-D3(BJ)": -1.72, "rev-vdW-DF2": -1.61, "RPBE": -1.34, "ωB97M-V": -1.67}, "agreement": "The slab's 4 methods with dispersion agree on the sign, and span 0.11 eV, or 6% of r²SCAN+rVV10's value. RPBE, without dispersion, has the same sign as r²SCAN+rVV10."}], "rate_constants": {"about": "log₁₀ of rates in s⁻¹ over one saddle at one site, by harmonic transition-state theory. Each takes its method's energies, and r²SCAN+rVV10's quantum vibrations of the atoms that the zero-point terms cover, with those under 50 cm⁻¹ raised to that. The spread is that of the methods with dispersion. It isn't the whole error, since tunnelling, other paths, anharmonic motion and the other atoms' entropy are left out. None is given where a barrier is too low for the theory, or from a molecule that the method binds by under 3kT. They haven't been checked against measurements, and aren't rates of growth or etching.", "tables": [{"of": "From the gas over the saddle. It's for a free site and an ideal gas at 1 Torr, and holds while adsorbed molecules mostly desorb again. None is given where they would mostly fill the site.", "rates": [{"celsius": 25, "log10_per_second": {"r²SCAN+rVV10": -15.3, "HSE06-D3(BJ)": -17.7, "rev-vdW-DF2": -15.4, "RPBE": -24.2, "ωB97M-V": -20.0}, "spread_in_decades": 4.7}, {"celsius": 250, "log10_per_second": {"r²SCAN+rVV10": -8.0, "HSE06-D3(BJ)": -9.3, "rev-vdW-DF2": -8.0, "RPBE": -13.1, "ωB97M-V": -10.6}, "spread_in_decades": 2.6}, {"celsius": 600, "log10_per_second": {"r²SCAN+rVV10": -3.9, "HSE06-D3(BJ)": -4.7, "rev-vdW-DF2": -3.9, "RPBE": -6.9, "ωB97M-V": -5.4}, "spread_in_decades": 1.5}]}, {"of": "From the path's start over the saddle. The molecule can desorb instead, so this doesn't rank gases by how readily they react.", "rates": [{"celsius": 25, "log10_per_second": {"r²SCAN+rVV10": -11.9, "HSE06-D3(BJ)": -14.4, "rev-vdW-DF2": -10.8, "RPBE": null, "ωB97M-V": -16.3}, "spread_in_decades": 5.5}, {"celsius": 250, "log10_per_second": {"r²SCAN+rVV10": -1.8, "HSE06-D3(BJ)": -3.2, "rev-vdW-DF2": -1.2, "RPBE": null, "ωB97M-V": -4.3}, "spread_in_decades": 3.1}, {"celsius": 600, "log10_per_second": {"r²SCAN+rVV10": 3.6, "HSE06-D3(BJ)": 2.8, "rev-vdW-DF2": 4.0, "RPBE": null, "ωB97M-V": 2.1}, "spread_in_decades": 1.9}]}, {"of": "Backwards from the path's end over the saddle.", "rates": [{"celsius": 25, "log10_per_second": {"r²SCAN+rVV10": -29.0, "HSE06-D3(BJ)": -32.9, "rev-vdW-DF2": -27.3, "RPBE": -31.8, "ωB97M-V": -33.6}, "spread_in_decades": 6.3}, {"celsius": 250, "log10_per_second": {"r²SCAN+rVV10": -11.4, "HSE06-D3(BJ)": -13.7, "rev-vdW-DF2": -10.5, "RPBE": -13.0, "ωB97M-V": -14.1}, "spread_in_decades": 3.6}, {"celsius": 600, "log10_per_second": {"r²SCAN+rVV10": -2.1, "HSE06-D3(BJ)": -3.4, "rev-vdW-DF2": -1.5, "RPBE": -3.1, "ωB97M-V": -3.7}, "spread_in_decades": 2.2}]}]}, "states": {"about": "All of these are r²SCAN+rVV10's, unless a key names another method. An atom's number is its place in the cell, and a bonded neighbour is any atom within about 1.3 times the sum of the covalent radii, which at a saddle can be a mere contact. Energies count from the surface before the step, with any arriving gas far away. An imaginary wavenumber is from DFT's curvature along a direction that the optimiser's model gave, so its size is a lower limit. Stiff vibrations are the harmonic ones above 1300 cm⁻¹, of the atoms around the reacting bonds alone. A slab's gap and edges are those of the whole thin slab at its k-points, surface states and underside included, so they aren't the material's own. Those points omit Γ, so they can overstate even the slab's gap, and serve only to compare states. Where a molecule has no bound empty level, its LUMO is a state of its box. The dipole is the whole cell's, and is positive where its positive end is on top.", "in_order": [{"state": "the surface before the step", "is": "a minimum", "bonded_neighbours_Å": {"Sr81": "8 O at 2.56 to 2.76", "O89": "Ti57 1.92, Sr83 2.75, Sr86 2.76, Sr85 2.76, Sr81 2.76"}, "bader_charges_e": {"Sr81": 1.61, "O89": -1.39}, "gap_eV": {"r²SCAN+rVV10": 2.74, "HSE06-D3(BJ)": 3.88}, "band_edges_from_the_vacuum_eV": {"r²SCAN+rVV10": {"highest_filled": -4.13, "lowest_empty": -1.4}, "HSE06-D3(BJ)": {"highest_filled": -4.77, "lowest_empty": -0.89}}, "dipole_e_Å": 0.0}, {"state": "the arriving gas", "is": "a molecule of CH₃F", "lengths_Å": {"F101–C97": 1.39}, "stiff_vibrations_per_cm": [1481, 1491, 1491, 3025, 3110, 3112], "bonded_neighbours_Å": {"C97": "H99 1.09, H100 1.09, H98 1.09, F101 1.39", "F101": "C97 1.39"}, "bader_charges_e": {"C97": 0.62, "F101": -0.67}, "homo_lumo_gap_eV": {"r²SCAN+rVV10": 8.36, "HSE06-D3(BJ)": 9.09}}, {"state": "the path's start", "is": "a minimum", "energy_eV": -0.45, "lengths_Å": {"F101–C97": 1.41, "Sr81–F101": 2.63, "O89–C97": 3.3}, "stiff_vibrations_per_cm": [1459, 1461, 1531, 2995, 3084, 3121], "bonded_neighbours_Å": {"Sr81": "8 O at 2.57 to 2.82, F101 2.63", "O89": "Ti57 1.92, Sr83 2.72, Sr85 2.77, Sr86 2.77, Sr81 2.82", "C97": "H98 1.09, H99 1.09, H100 1.09, F101 1.41", "F101": "C97 1.41, Sr81 2.63"}, "bader_charges_e": {"Sr81": 1.62, "O89": -1.38, "C97": 0.51, "F101": -0.68, "sum over the atoms from the gas": -0.03}, "gap_eV": {"r²SCAN+rVV10": 2.74, "HSE06-D3(BJ)": 3.88}, "dipole_e_Å": 0.08}, {"state": "the saddle", "is": "a saddle", "energy_eV": 0.96, "lengths_Å": {"F101–C97": 1.76, "Sr81–F101": 2.63, "O89–C97": 2.01}, "imaginary_wavenumber_per_cm": 579, "stiff_vibrations_per_cm": [1463, 1477, 3114, 3294, 3316], "bonded_neighbours_Å": {"Sr81": "H100 2.43, H99 2.44, O91 2.46, O66 2.53, O77 2.61, O69 2.70, O93 2.81, O94 2.84, O74 2.94, F101 2.63, C97 2.71", "O89": "Ti57 2.03, Sr83 2.46, Sr86 2.78, Sr85 2.85", "C97": "H100 1.07, H99 1.07, H98 1.08, F101 1.76, Sr81 2.71", "F101": "C97 1.76, Sr81 2.63"}, "bader_charges_e": {"Sr81": 1.61, "O89": -1.28, "C97": 0.32, "F101": -0.69, "sum over the atoms from the gas": -0.25}, "gap_eV": {"r²SCAN+rVV10": 2.74, "HSE06-D3(BJ)": 3.88}, "dipole_e_Å": -0.5}, {"state": "the path's end", "is": "a minimum", "energy_eV": -1.43, "lengths_Å": {"F101–C97": 2.96, "Sr81–F101": 2.2, "O89–C97": 1.41}, "stiff_vibrations_per_cm": [1487, 1499, 1508, 2752, 2922, 2953], "bonded_neighbours_Å": {"Sr81": "F101 2.20, 8 O at 2.67 to 3.01", "O89": "C97 1.41, Ti57 2.39, Sr86 2.59, Sr83 2.69, Sr81 3.01", "C97": "H99 1.10, H100 1.10, H98 1.12, O89 1.41, Sr85 3.05, Sr83 3.07", "F101": "Sr81 2.20"}, "bader_charges_e": {"Sr81": 1.63, "O89": -1.3, "C97": 0.53, "F101": -0.86, "sum over the atoms from the gas": -0.39}, "gap_eV": {"r²SCAN+rVV10": 2.72, "HSE06-D3(BJ)": 3.87}, "dipole_e_Å": -0.84}]}, "structures": {"about": "Positions in Å of the reacting groups and the atoms that hold them, with the vacuum along +z. The minima and saddles are r²SCAN+rVV10's. The slab is periodic in its plane, so two bonded atoms may be printed a cell apart.", "the path's start": "Ti57 11.01 0.00 11.92; Sr81 13.78 0.02 13.67; Sr83 8.25 0.00 13.64; Sr85 11.00 2.76 13.64; Sr86 10.99 -2.77 13.62; O89 10.96 0.00 13.85; C97 12.40 -1.25 16.54; H98 12.27 -1.28 17.62; H99 12.73 -2.22 16.15; H100 11.51 -0.89 16.02; F101 13.43 -0.33 16.26", "the saddle": "Ti57 11.01 0.00 11.93; Sr81 14.11 0.03 13.79; Sr83 8.19 -0.01 13.65; Sr85 10.92 2.80 13.64; Sr86 10.91 -2.79 13.65; O89 10.64 -0.03 13.92; C97 11.97 -0.02 15.44; H98 11.26 -0.03 16.25; H99 12.27 -0.96 15.03; H100 12.23 0.94 15.03; F101 13.48 0.01 16.34", "the path's end": "Ti57 11.01 0.01 11.80; Sr81 13.82 -0.05 13.89; Sr83 8.20 -0.04 13.65; Sr85 11.02 2.88 13.67; Sr86 10.99 -2.80 13.69; O89 10.83 -0.26 14.16; C97 10.69 0.39 15.40; H98 9.84 1.12 15.41; H99 10.48 -0.31 16.22; H100 11.61 0.91 15.73; F101 13.56 0.13 16.06"}, "run_times": ["search for the step's paths with the learned potential PET-MAD and D3(BJ) (101 atoms): 3,232 s on 16 vCPUs (AMD EPYC).", "starts for a second search with the learned potential PET-MAD and D3(BJ) (101 atoms): 545 s on 8 vCPUs (AMD EPYC).", "searches for saddles and their ends with a learned potential, and not DFT (101 atoms): 64 s on one shared H100.", "r²SCAN+rVV10 relaxation, with the learned potential PET-MAD choosing the steps, 9 runs (96 to 101 atoms): 88 to 364 s each on 16 vCPUs (AMD EPYC 9755, Intel Xeon, Intel Xeon 6975P-C).", "r²SCAN+rVV10 single point, with a search for lower electronic states, 15 runs (96 to 101 atoms): 199 to 1,275 s each on 16 vCPUs (AMD EPYC, AMD EPYC 9755, Intel Xeon, Intel Xeon 6975P-C).", "r²SCAN+rVV10 relaxation of a molecule in the DFT code, with the learned potential PET-MAD choosing the steps (5 atoms): 12 s on 8 vCPUs (AMD EPYC).", "r²SCAN+rVV10 single point of a molecule in the DFT code, with a search for lower electronic states (5 atoms): 22 s on 8 vCPUs (AMD EPYC).", "r²SCAN+rVV10 search for saddles and their ends in the DFT code, with the learned potential PET-MAD choosing the steps (101 atoms): 3,189 s on 16 vCPUs (AMD EPYC).", "rev-vdW-DF2 single point of a molecule in the DFT code, with a search for lower electronic states (5 atoms): 15 s on 8 vCPUs (AMD EPYC).", "RPBE single point of a molecule in the DFT code, with a search for lower electronic states (5 atoms): 9 s on 8 vCPUs (AMD EPYC).", "HSE06-D3(BJ) single point of a molecule in the DFT code, with a search for lower electronic states (5 atoms): 16 s on 8 vCPUs (AMD EPYC).", "ωB97M-V single point of a molecule in the DFT code, with a search for lower electronic states (5 atoms): 39 s on 8 vCPUs (AMD EPYC).", "rev-vdW-DF2 single point, with a search for lower electronic states (96 atoms): 112 s on 16 vCPUs (AMD EPYC).", "RPBE single point, with a search for lower electronic states (96 atoms): 116 s on 16 vCPUs (AMD EPYC).", "HSE06-D3(BJ) single point, with a search for lower electronic states (96 atoms): 1,374 s on 16 vCPUs (AMD EPYC).", "a run of the DFT code that needed more memory (96 atoms): 5,654 s on 16 vCPUs (Intel Xeon).", "ωB97M-V single point, with a search for lower electronic states (96 atoms): 2,396 s on 32 vCPUs (Intel Xeon).", "rev-vdW-DF2 single points on 3 structures in the DFT code, with a search for lower electronic states, 2 runs (101 atoms): 754 to 1,155 s each on 16 vCPUs (AMD EPYC 9755, Intel Xeon).", "RPBE single points on 3 structures in the DFT code, with a search for lower electronic states, 2 runs (101 atoms): 462 to 546 s each on 16 vCPUs (AMD EPYC 9755, Intel Xeon).", "HSE06-D3(BJ) single points on 3 structures in the DFT code, with a search for lower electronic states, 2 runs (101 atoms): 90 to 118 s each on one H100.", "ωB97M-V single points on 3 structures in the DFT code, with a search for lower electronic states, 2 runs (101 atoms): 302 to 333 s each on one H100.", "r²SCAN+rVV10 force constants by finite differences in the DFT code, 7 runs (96 to 101 atoms): 1,086 to 3,327 s each on 16 vCPUs (AMD EPYC, AMD EPYC 9755, Intel Xeon).", "r²SCAN+rVV10 force constants by finite differences in the DFT code (5 atoms): 70 s on 8 vCPUs (AMD EPYC).", "r²SCAN+rVV10 search for a saddle and its ends in the DFT code, with the learned potential PET-MAD choosing the steps (101 atoms): 1,632 s on 16 vCPUs (AMD EPYC 9755)."]}